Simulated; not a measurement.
{"formula": "Ti4Rh2In5", "space_group": "P2/m", "property": "magnetic ground state among collinear orders", "method": {"name": "r²SCAN", "program": "dft", "known_error": "On metals with no moment on V to Ni or in an f shell in our tests, it told rightly whether a magnet has a net moment or is an antiferromagnet in 4 of 7, gave moments to 7 of 18 that have no magnetic order, and made weak magnets' moments several times too large. Its competing phases and elements may have used any of our builds. Put on one zero, their energies agreed within 0.13 meV per atom in nine of ten, but about one magnetic run in fifty ended in another state."}, "notes": ["The moments are spins alone, and a site's is that within a sphere whose radius is about 0.4 of its atom's shortest bond.", "A label such as Ti2 counts that element's sites, in the structure's order."], "caution": "Some of these results are doubtful; see the notes after them.", "structure": {"cell": {"a": 7.436, "b": 3.046, "c": 9.123, "beta": 94.33}, "sites": [["Ti", "2m", 0.3041, 0, 0.1486], ["Ti", "2m", 0.2934, 0, 0.5687], ["Rh", "2n", 0.4157, 0.5, 0.3621], ["In", "1b", 0, 0.5, 0], ["In", "2n", 0.033, 0.5, 0.334], ["In", "2n", 0.3506, 0.5, 0.8643]], "relaxed_in": "r²SCAN", "starting_structure": "a calculated one, made by putting other elements into a structure from the Materials Project or the Crystallography Open Database and relaxing it with the learned potential PET-OMat"}, "values": {"magnetic_order": "antiferromagnetic", "kind_of_order_is_decided_in_this_method": false, "net_moment_μB_per_formula_unit": 0.0, "site_moments_μB": {"Ti2": [0.21, -0.21]}, "list_of_orders": [{"order": "the ground state's order (spins opposed in none of the Ti2–Ti2 pairs at 4.48 Å and all at 8.20 Å)", "energy_meV_per_magnetic_atom": -2.9}, {"order": "spins opposed in all of the Ti2–Ti2 pairs at 4.48 Å and all at 8.20 Å", "energy_meV_per_magnetic_atom": -1.8}, {"order": "no moments", "energy_meV_per_magnetic_atom": 0}]}, "ground_state": {"method": "r²SCAN", "program": "dft", "energy_above_hull_meV_per_atom": 27}, "notes_on_the_results": {"notes": ["By their coarse meshes of k-points, the list's energies can be several meV off.", "The magnetic order is undecided, since the lowest states are too close to rank with confidence. The values are for one of them. Spins are parallel out to 8.04 Å, and opposed in all of the Ti2–Ti2 pairs at 8.23 Å and in all at 8.78 Å. The spins form (001) layers 1.2 to 7.8 Å apart, two up and two down. Only some starts reach its moments, and DFT often gives such a metal moments that the real one lacks, so this one's may not be real.", "This is the lowest state found from 19 collinear starts. The list's distances and energies, per magnetic atom, are from rougher runs with fewer k-points, on the structure relaxed from parallel spins. With the two compared states relaxed and with the full k-points, this state lies 4.0 meV per magnetic atom below the state without moments. The atoms that count as magnetic here are half of the Ti."]}}